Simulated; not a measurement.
{"formula": "Fe4RuIr3", "space_group": "I4/mmm", "property": "altermagnetism and spin splitting", "method": {"name": "r²SCAN", "program": "dft", "known_error": "Its classing of a given order agreed with a second analysis for all 137 antiferromagnets in our tests, so it is as sure as the calculated order and structure."}, "notes": ["These values belong to the calculated collinear order, which may well not be the real one, and another order would have others.", "The values leave out spin–orbit coupling.", "The remaining notes are on the crystal's structure and ground state.", "r²SCAN puts the magnetic metals Cr, Fe and Co too low in energy beside many of their compounds, so one that has been made can seem unstable, most of all where that element is among its competing phases.", "r²SCAN can give a metal moments that are too large, or that the real one lacks, and can choose the wrong order."], "caution": "The crystal's structure or ground state is in some doubt; see the notes after the results.", "structure": {"cell": {"a": 4.215, "c": 11.933}, "sites": [["Fe", "8g", 0, 0.5, 0.1236], ["Ru", "2a", 0, 0, 0], ["Ir", "2b", 0, 0, 0.5], ["Ir", "4e", 0, 0, 0.25]], "relaxed_in": "r²SCAN", "starting_structure": "a calculated one from the Alexandria database"}, "values": {"is_altermagnet": false, "largest_spin_moment_within_a_sphere_μB": 3.31, "best_other_order_less_best_altermagnet_meV_per_magnetic_atom": -118}, "ground_state": {"method": "r²SCAN", "program": "dft", "energy_above_hull_meV_per_atom": 7, "magnetic_order": "antiferromagnetic"}, "notes_on_the_results": {"notes": ["In the calculated order, spins are opposed in all of the Fe–Fe pairs at 2.95 Å and in all at 2.98 Å. The real crystal's pattern can be another.", "It isn't an altermagnet, since a translation takes one spin's atoms to the other's, which makes the two spins' bands the same at every k-point. Of the orders that were searched, the best altermagnet lies 118 meV per Fe higher. That compares the best order of each sort on the structure and k-points of the search's rougher runs, and so leaves out what each gains by relaxing.", "The remaining notes are on the crystal's structure and ground state.", "The crystal's relaxation moved far from the starting structure."]}}